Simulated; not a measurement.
{"formula": "C32H22F10N2O6", "space_group": "P-1", "property": "spin–orbit splittings at the band edges", "method": {"name": "r²SCAN with spin–orbit coupling", "program": "dft", "known_error": "In our tests on 11 semiconductors with no atom heavier than tellurium, r²SCAN's split-off energies were typically 5% under the measured ones (in Carrier and Wei, arXiv:cond-mat/0403409), while its gaps are usually too narrow, and its spin splittings have had only one test against measurement (Sakano et al., arXiv:1205.3005)."}, "notes": ["The bands, and so the gap, were made self-consistent with spin–orbit coupling, with no atom moved.", "The crystal has an inversion, which with time reversal keeps every level twofold, so no band's spins are split.", "Coordinates of k are in the reciprocal axes of the conventional cell.", "The remaining notes are on the crystal's structure and ground state.", "In a crystal of molecules, the gap in r²SCAN+rVV10 was typically 35 to 45% narrower than by G₀W₀ in our tests."], "values": {"r²SCAN_gap_without_the_coupling_eV": 2.8, "r²SCAN_gap_with_the_coupling_eV": 2.8, "valence_top_at": "zone-boundary point k = (0, 0, 0.5)", "conduction_bottom_at": "zone-boundary point k = (0, 0.5, 0)", "valence_spin_splitting_meV": 0, "valence_spin_splitting_coefficient_α_eV_Å": 0, "conduction_spin_splitting_meV": 0, "conduction_spin_splitting_coefficient_α_eV_Å": 0}, "structure": {"cell": {"a": 6.754, "b": 8.223, "c": 13.273, "alpha": 91.39, "beta": 106.18, "gamma": 90.93}, "sites": [["C", "2i", 0.0173, 0.0225, 0.058], ["C", "2i", 0.1556, 0.247, 0.1858], ["C", "2i", 0.1639, 0.1621, 0.2767], ["C", "2i", 0.2057, 0.4133, 0.1925], ["C", "2i", 0.2201, 0.2439, 0.374], ["C", "2i", 0.2364, 0.1508, 0.4716], ["C", "2i", 0.2378, 0.4296, 0.8673], ["C", "2i", 0.2594, 0.4963, 0.2893], ["C", "2i", 0.2653, 0.4104, 0.3795], ["C", "2i", 0.2574, 0.5908, 0.71], ["C", "2i", 0.2859, 0.5798, 0.8182], ["C", "2i", 0.3129, 0.6747, 0.296], ["C", "2i", 0.2942, 0.7344, 0.6652], ["C", "2i", 0.3547, 0.7216, 0.8796], ["C", "2i", 0.3646, 0.8714, 0.7282], ["C", "2i", 0.3961, 0.8647, 0.8357], ["H", "2i", 0.1226, 0.2407, 0.0254], ["H", "2i", 0.1276, 0.0334, 0.272], ["H", "2i", 0.1474, 0.0365, 0.4544], ["H", "2i", 0.184, 0.2215, 0.5295], ["H", "2i", 0.1988, 0.4778, 0.1215], ["H", "2i", 0.1786, 0.207, 0.8428], ["H", "2i", 0.2481, 0.7323, 0.2212], ["H", "2i", 0.2567, 0.7367, 0.356], ["H", "2i", 0.3041, 0.4747, 0.4552], ["H", "2i", 0.3969, 0.1208, 0.5085], ["H", "2i", 0.48, 0.6947, 0.317], ["O", "2i", 0.0287, 0.0744, 0.8822], ["O", "2i", 0.207, 0.4294, 0.9535], ["O", "2i", 0.2301, 0.2968, 0.808], ["N", "2i", 0.1005, 0.1719, 0.085], ["F", "2i", 0.1888, 0.4654, 0.6436], ["F", "2i", 0.2607, 0.7415, 0.5616], ["F", "2i", 0.3851, 0.7245, 0.9829], ["F", "2i", 0.4016, 0.0092, 0.6864], ["F", "2i", 0.4688, 0.9965, 0.8954]], "relaxed_in": "r²SCAN+rVV10", "starting_structure": "a measured one from the Crystallography Open Database"}, "ground_state": {"method": "r²SCAN+rVV10", "program": "dft", "energy_above_hull_meV_per_atom": 299, "magnetic_order": "none"}, "notes_on_the_results": {"notes": ["Without the coupling, neither edge is a threefold level that lies clear of the other bands, so no split-off energy is given.", "The remaining notes are on the crystal's structure and ground state.", "Its volume ends 6% smaller than in the measured structure from which it began. The calculation leaves out thermal and zero-point expansion."]}, "run_times": {"this_property": ["r²SCAN single point, 2 runs (72 atoms): 9 s (18 k-points) and 39 s (72 k-points) on 16 vCPUs (Intel Xeon).", "r²SCAN single point with band energies, 3 runs (72 atoms, 18 k-points): from 25 s (bands at 45 k-points) to 77 s (bands at 95 k-points) on 16 vCPUs (Intel Xeon), summing to 2.5 min.", "r²SCAN+SOC single point with band energies (72 atoms, 18 k-points, with a search for the band edges over many further k-points): 26 s on 16 vCPUs (AMD EPYC).", "Together these used 61 vCPU-minutes."]}}